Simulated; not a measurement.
{"formula": "BaNiAuP", "space_group": "P4/nmm", "property": "plasma frequency and Fermi velocity", "method": {"name": "r²SCAN", "program": "The DFT code and BoltzTraP2 26.3.1", "known_error": "In our tests on 28 metals, its plasma frequencies missed the measured ones by 13% in the median and were mostly too high, most of all in the magnets Fe and FeSn, at 1.7 and 2.6 times the measured."}, "notes": ["BoltzTraP2 interpolated the bands from 767 irreducible k-points. The sums over the Fermi surface are at 300 K, without spin–orbit coupling. The plasma frequency is Drude's, unscreened. All electrons are taken to have one mean free path λ, which isn't calculated. Correlations that make electrons heavier are left out."], "structure": {"origin_choice": 2, "cell": {"a": 3.915, "c": 11.325}, "sites": [["Ba", "2c", 0.25, 0.25, 0.2514], ["Ni", "2a", 0.75, 0.25, 0], ["Au", "2b", 0.75, 0.25, 0.5], ["P", "2c", 0.25, 0.25, 0.9016]], "relaxed_in": "r²SCAN", "starting_structure": "a calculated one from the Alexandria database"}, "values": {"plasma_frequency_eV": 4.5, "rms_fermi_velocity_1e5_m_per_s": 5.28, "resistivity_times_mean_free_path_1e-16_ohm_m2": 14.4, "lowest_plasma_frequency_eV": 1.55, "highest_plasma_frequency_eV": 5.4, "resistivity_times_mean_free_path_along_best_axis_1e-16_ohm_m2": 10.3, "resistivity_times_mean_free_path_along_worst_axis_1e-16_ohm_m2": 75.1}, "ground_state": {"method": "r²SCAN", "program": "dft", "energy_above_hull_meV_per_atom": 84, "magnetic_order": "none"}, "notes_on_the_results": {"notes": ["The plasma frequency is 5.40 eV in the ab plane and 1.55 along c, with a root mean square of 4.50. On their own k-mesh, these sums have 0.60 states per eV and atom at the Fermi level.", "The resistivity times λ is 10.3 × 10⁻¹⁶ Ω m² in the ab plane and 75.1 along c, with a harmonic mean of 14.4."]}, "run_times": {"this_property": ["r²SCAN single point with band energies, 2 runs (8 atoms, 256 k-points): 14 s (bands at 56 k-points) and 14 s (bands at 126 k-points) on 4 vCPUs (Intel Xeon).", "r²SCAN single point with band energies, 5 runs (8 atoms, 256 k-points): from 8 s (bands at 300 k-points) to 14 s (bands at 767 k-points) on 16 vCPUs (AMD EPYC), summing to 60 s.", "BoltzTraP2, band interpolation and Boltzmann transport, 4 runs (8 atoms, 5 bands): from 6 s (56 irreducible k-points) to 10 s (767 irreducible k-points) on 4 vCPUs (AMD EPYC), summing to 31 s.", "Together these used 20 vCPU-minutes."]}}